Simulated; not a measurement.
{"formula": "LaSeF", "space_group": "Pnma", "property": "band gap", "method": {"name": "HSE06, without phonons or spin–orbit coupling, but for the values that name the coupling", "program": "dft", "known_error": "In our tests on 150 semiconductors to which it gave 1 to 4 eV, HSE06 missed the measured gap by 0.3 eV on average, and was up to about 1 eV too narrow in ionic ones."}, "notes": ["HSE06's band edges were sought on its k-mesh, at points where the ground state's bands lie at or near their edges, and where its own levels pointed to a narrower gap. So a place that symmetry doesn't fix is usually taken from those bands, and is only rough.", "Coordinates of k are in the reciprocal axes of the conventional cell."], "caution": "The crystal's structure or ground state is in some doubt; see the notes after the results.", "structure": {"cell": {"a": 10.549, "b": 4.332, "c": 6.597}, "sites": [["La", "4c", 0.087, 0.25, 0.2321], ["Se", "4c", 0.3419, 0.25, 0.0385], ["F", "4c", 0.4538, 0.25, 0.5762]], "relaxed_in": "r²SCAN+rVV10", "starting_structure": "a guess, made by putting other elements into another crystal's structure, and relaxing or resizing it with learned potentials"}, "values": {"band_gap_eV": 4.0, "gap_type": "indirect", "valence_top_at": "near k = (0.22, 0.14, 0)", "conduction_bottom_at": "near k = (0, 0.43, 0)", "least_direct_gap_eV": 4.09, "least_direct_gap_at": "zone-boundary point k = (0, 0.5, 0.5)", "band_gap_with_spin_orbit_eV": 3.96}, "measured": ["Measured on LaSeF (P4/nmm): band gap 2.3 eV (powder, diffuse reflectance).", "Measured on LaSeF (P4/nmm): band gap 2.2 eV."], "ground_state": {"method": "r²SCAN+rVV10", "program": "dft", "energy_above_hull_meV_per_atom": 104, "band_gap_eV": 3.35, "magnetic_order": "none"}, "notes_on_the_results": {"notes": ["The gap with spin–orbit coupling is HSE06's, less the 0.04 eV that the coupling takes from the gap in r²SCAN on this structure.", "The remaining notes are on the crystal's structure and ground state.", "The crystal lies 104 meV per atom above another structure of this formula, one from the Materials Project in space group P6_3/mmc."]}, "run_times": {"this_property": ["HSE06 single point with band energies (12 atoms, 30 k-points, bands at 11 k-points): 27 s on 16 vCPUs (AMD EPYC).", "r²SCAN single point, 2 runs (12 atoms): 6 s (36 k-points) and 12 s (126 k-points) on 4 vCPUs (AMD EPYC).", "r²SCAN single point with band energies (12 atoms, 36 k-points, bands at 69 k-points): 12 s on 16 vCPUs (AMD EPYC).", "r²SCAN single point with band energies, 3 runs (12 atoms, 36 k-points): from 9 s (bands at 17 k-points) to 10 s (bands at 32 k-points) on 4 vCPUs (AMD EPYC), summing to 28 s.", "r²SCAN+SOC single point with band energies (12 atoms, 36 k-points, with a search for the band edges over many further k-points): 18 s on 16 vCPUs (AMD EPYC).", "Together these used 18 vCPU-minutes.", "Of these, the runs added for a study of the band edges with spin–orbit coupling (methods run: r²SCAN, r²SCAN+SOC) used 11 vCPU-minutes.", "A calculation may also rest on runs that weren't added for it."]}}